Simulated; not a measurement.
{"step": "SiHI3* → SiI3* + H*", "face": "TiSi(210)", "about": "Part of a network of reactions for the thermal atomic layer deposition of TiSi on itself. The slab was cut from the crystal at rev-vdW-DF2's lattice (a = 6.520, b = 3.632, c = 4.994 Å), and is 8.2 Å thick, with its lowest 56% of atoms held and Si outermost. In rev-vdW-DF2 it had the lowest surface energy of 38 endings of 9 low-index faces that aren't polar, each in its smallest cell, at chemical potentials midway between those of the film's equilibria with its two neighbouring solids. In rev-vdW-DF2's tests of this slab with Cl, CO and an adatom, a finer k-mesh than the energies' moved an energy of adsorption by up to 0.005 eV (0.3%), a wider cell (where the site was the same) by 0.006 eV (0.4%), and more held layers by 0.03 eV (1.6%), where the percentages are of those energies' mean size.", "method": "Plane-wave PAW DFT in our DFT code. rev-vdW-DF2 made the structures and vibrations, from starts that learned potentials proposed, and r²SCAN+rVV10, optB88-vdW and RPBE are single points on those structures. optB88-vdW is close kin to rev-vdW-DF2, so their agreement shows little, and RPBE has no dispersion, so it binds large fragments too weakly. A star marks what is adsorbed. Each fragment is alone in its cell on a clean face, where a film that grows is crowded and rough. Energies are electronic, with no zero-point energy unless they say so. The slab is Ti32Si32, with its lowest 36 atoms held, in a cell of 0.97 nm² by 25 Å, with a dipole correction. Its k-mesh is 2×2 shifted for structures and 3×3 shifted for energies, which are extrapolated from a Gaussian smearing of 0.2 eV. Each energy had a search for lower electronic states. rev-vdW-DF2's also tested for a magnet, and the other methods have spin only where it found one. Reactants and products are each at their lowest found, and apart, from runs that aren't among those timed here. For a metal complex that any cycle doses, a whole silane, H2, O2, O3 and N2O, that is only among the forms in which it lands from the gas.", "search": "The learned potential PET-MAD began 36 scans and 80 guesses with the bonds half made, and refined the lowest.", "known_errors": ["Against 9 binding energies of H, O and small molecules on Ru, Rh and Ir, derived from measurements, the mean absolute error was 0.33 eV (29% of the mean size) in rev-vdW-DF2, 0.49 (43%) in r²SCAN+rVV10, 0.33 (29%) in optB88-vdW and 0.29 (25%) in RPBE. In rev-vdW-DF2, all of them were too strong. RPBE's error is mostly that of NH₃ and two alkanes, which it binds too weakly or not at all. In rev-vdW-DF2, 7 differences between them of over 0.2 eV (0.61 on average) were 25% off, and 100% had the right sign. So rev-vdW-DF2 missed our pass mark (0.2 eV and 25%, with differences under 50% off and 85% right in sign). Trends between faces are barely tested. No measured case had a halogen, a precursor or a large ligand, or was on Mo or a compound.", "A random 162 steps were searched again on PET-MAD alone, about three times as hard and from another seed. In rev-vdW-DF2 its top was over 0.1 eV lower (about 14% of a typical barrier) in 24, and that much higher in 11. Only 10 of the lower ones were converged saddles that lead to the products, and those were at most 0.5 eV lower.", "As a test of the program alone, VASP made r²SCAN+rVV10 single points on the same structures for 1099 steps of smaller fragments without spin. Its barriers differed from our DFT code's by a mean 0.004 eV (0.6% of their mean size), and by at most 0.03."], "outcome": "Its barrier is unknown, which doesn't show that the step is slow. The search with the potential found no path from these reactants to these products.", "reaction_energy_eV": {"rev-vdW-DF2": -0.19, "r²SCAN+rVV10": -0.17, "optB88-vdW": -0.35, "RPBE": -0.36, "range": "0.19 eV, 71% of their mean size (0.18 eV without RPBE)", "signs": "agree"}, "run_times": ["a search for a fragment's poses with the learned potential PET-MAD (69 atoms): 749 s on 16 vCPUs (AMD EPYC).", "a search for a step's saddles with the learned potential PET-MAD (69 atoms): 1,695 s on 16 vCPUs (AMD EPYC)."]}